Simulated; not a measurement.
{"formula": "Lu7YO12", "space_group": "I2_12_12_1", "property": "large polarons", "method": {"name": "r²SCAN, by Fröhlich's model and Feynman's solution of it, from the band masses, the Born charges and the vibrations at Γ", "program": "dft", "known_error": "In our tests on six simple semiconductors and halides, the electrons' coupling lay within 20% of the value that follows from measurements in five (listed by Devreese, arXiv:cond-mat/0004497) and was half of it in CuCl (whose measured phonon we took from memory), and holes, edges of d or f bands and compounds of Pb, Bi or Po weren't tested."}, "notes": ["r²SCAN puts lutetium's filled 4f level too high, which may make the holes too heavy. In our tests on 66 wide-gap oxides of Lu, their conductivity mass in r²SCAN was typically 1.5 times that on HSE06's bands, and in 20 it was over twice that.", "Masses are in electron masses, at the polar phonons' energy from each band edge, and α is the Fröhlich coupling. The model leaves out short-range forces, which can trap a carrier whatever its α.", "The remaining notes are on the crystal's structure and ground state.", "The gap in r²SCAN is typically 20 to 30% too narrow, by our tests."], "caution": "Some of these results are doubtful; see the notes after them.", "values": {"electron_frohlich_coupling": 1.7, "electron_polaron_binding_meV": 122, "electron_polaron_mass_m_e": 0.63, "hole_frohlich_coupling": 4.52, "hole_polaron_binding_meV": 339, "hole_polaron_mass_m_e": 11, "mean_longitudinal_polar_phonon_meV": 70}, "structure": {"cell": {"a": 10.386, "b": 10.392, "c": 10.393}, "sites": [["Lu", "4a", 0.2159, 0, 0.25], ["Lu", "4a", 0.718, 0, 0.25], ["Lu", "4b", 0.25, 0.2831, 0], ["Lu", "4b", 0.25, 0.7843, 0], ["Lu", "4c", 0, 0.25, 0.2169], ["Lu", "8d", 0.0008, 0.4998, 0.4985], ["Y", "4c", 0, 0.25, 0.7176], ["O", "8d", 0.0972, 0.1418, 0.3698], ["O", "8d", 0.0993, 0.3604, 0.8722], ["O", "8d", 0.1296, 0.4019, 0.1426], ["O", "8d", 0.1312, 0.0945, 0.6393], ["O", "8d", 0.1413, 0.1302, 0.0976], ["O", "8d", 0.1431, 0.3704, 0.5971]], "relaxed_in": "r²SCAN", "starting_structure": "a guess, made by putting other elements into another crystal's structure, and relaxing or resizing it with learned potentials"}, "ground_state": {"method": "r²SCAN", "program": "dft", "energy_above_hull_meV_per_atom": 2, "magnetic_order": "none"}, "notes_on_the_results": {"notes": ["ε∞ is 3.86 and ε₀ is 12.7, and 1/ε∞ − 1/ε₀, as a mean over directions, is 0.180. The longitudinal polar modes that screen most lie at about 71 meV.", "Electrons, at Γ: the conductivity mass is 0.46, and α uses ⟨√m⟩² = 0.46. Summed over the polar modes, α is 1.70, and with a mean phonon of 70 meV the length √(ħ/2mω) is 10.9 Å. The polaron is bound by 122 meV, and its mass is 0.63.", "Holes, at Γ: the conductivity mass is 3.5, and α uses ⟨√m⟩² = 3.2, over 3 bands. Summed over the polar modes, α is 4.52, and with a mean phonon of 70 meV the length √(ħ/2mω) is 4.1 Å. The polaron is bound by 339 meV, and its mass is 11. The bands' mixing, which is left out, would make the polaron heavier. By direction and band, the masses run from about 0.75 to 6.7 or more, so one mass stands for them only roughly. So heavy a carrier, with so short a length, may really be a small polaron, which this model doesn't describe."]}, "run_times": {"this_property": ["r²SCAN DFPT Γ-point phonons, permittivity and Born charges with their ground state (40 atoms, 3×3×3 k-mesh, further k-points of its own for the field's response): 11 min on 16 vCPUs (Intel Xeon).", "r²SCAN single point with band energies (40 atoms, 3×3×3 k-mesh, bands at 56 k-points): 1.7 min on 16 vCPUs (Intel Xeon).", "Together these used 3.4 vCPU-hours."]}}